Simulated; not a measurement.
{"formula": "AsP", "space_group": "C2/m", "property": "plasma frequency and Fermi velocity", "method": {"name": "r²SCAN+rVV10", "program": "The DFT code and BoltzTraP2 26.3.1", "known_error": "In our tests on 28 metals, its plasma frequencies missed the measured ones by 13% in the median and were mostly too high, most of all in the magnets Fe and FeSn, at 1.7 and 2.6 times the measured."}, "notes": ["BoltzTraP2 interpolated the bands from 1566 irreducible k-points. The sums over the Fermi surface are at 300 K, without spin–orbit coupling. The plasma frequency is Drude's, unscreened. All electrons are taken to have one mean free path λ, which isn't calculated. Correlations that make electrons heavier are left out."], "caution": "Some of these results are doubtful; see the notes after them.", "structure": {"cell": {"a": 10.958, "b": 3.417, "c": 5.94, "beta": 122.3}, "sites": [["As", "4i", 0.1722, 0, 0.338], ["P", "4i", 0.3127, 0, 0.143]], "relaxed_in": "r²SCAN+rVV10", "starting_structure": "a calculated one from the Alexandria database"}, "values": {"plasma_frequency_eV": 0.68, "rms_fermi_velocity_1e5_m_per_s": 2.74, "resistivity_times_mean_free_path_1e-16_ohm_m2": 311, "lowest_plasma_frequency_eV": 0.6, "highest_plasma_frequency_eV": 0.77, "resistivity_times_mean_free_path_along_best_axis_1e-16_ohm_m2": 240, "resistivity_times_mean_free_path_along_worst_axis_1e-16_ohm_m2": 390}, "ground_state": {"method": "r²SCAN+rVV10", "program": "dft", "energy_above_hull_meV_per_atom": 56, "magnetic_order": "none"}, "notes_on_the_results": {"notes": ["The plasma frequency is 0.77 eV at 2° from the normal to the bc plane, 0.67 along b and 0.60 at 2° from c, with a root mean square of 0.68. On their own k-mesh, these sums have 0.056 states per eV and atom at the Fermi level.", "The resistivity times λ is 240 × 10⁻¹⁶ Ω m² normal to the bc plane, 342 along b and 390 along c, with a harmonic mean of 311.", "In this method it has few carriers, whose number rests on a slight overlap of the bands, so these figures are only rough.", "The remaining notes are on the crystal's structure and ground state.", "Another structure of this formula, one from the Materials Project in space group C2/m too but with its atoms arranged differently, lies 31 meV per atom below the crystal.", "The ground state's bands, in r²SCAN+rVV10, touch or overlap only slightly, and that functional can close a real gap."]}, "run_times": {"this_property": ["r²SCAN+rVV10 single point with band energies (4 atoms, 560 k-points, bands at 216 k-points): 15 s on 4 vCPUs (AMD EPYC).", "r²SCAN+rVV10 single point with band energies, 4 runs (4 atoms, 560 k-points): from 8 s (bands at 614 k-points) to 11 s (bands at 1,566 k-points) on 16 vCPUs (AMD EPYC), summing to 37 s.", "BoltzTraP2, band interpolation and Boltzmann transport, 3 runs (4 atoms, 2 bands): from 4 s (614 irreducible k-points) to 14 s (1,566 irreducible k-points) on 4 vCPUs (AMD EPYC), summing to 23 s.", "Together these used 12 vCPU-minutes."]}}